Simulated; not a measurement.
{"formula": "Y3Mg4", "space_group": "P6_3/m", "property": "Bader charges", "method": {"name": "r²SCAN, with Bader's analysis of the density", "program": "our DFT code", "known_error": "In our tests on over 100 crystals, our DFT code's and VASP's mean charges of an element differed by 0.01 e in the median, and by about 0.3 e at most, in perchlorates, where our DFT code's match a calculation with all the electrons."}, "notes": ["Sites are numbered by element in the order of the structure's list, and are given only where an element's atoms differ by 0.05 e or more.", "A Bader charge is not an oxidation state: in a salt it's usually smaller, and in an alloy it also counts how the atoms share the space.", "Our own script averages the atoms' charges, and gives any maximum of the density on a bond between two like atoms of a non-metal or metalloid to those atoms.", "Electrons between the atoms, as in an electride, count as an atom's unless the density has a maximum there."], "caution": "Some of these results are doubtful; see the notes after them.", "values": {"mean_charges_e": {"Y": null, "Mg": -0.36}, "charges_of_unlike_sites_e": {"Mg1": 0.01, "Mg2": -0.48}, "mean_basin_volumes_Å3": {"Y": 25.8, "Mg": 26.6}, "electrons_outside_the_atoms_per_formula_unit": null}, "structure": {"cell": {"a": 9.122, "c": 5.313}, "sites": [["Y", "6h", 0.461, 0.0988, 0.25], ["Mg", "2c", "1/3", "2/3", 0.25], ["Mg", "6h", 0.0475, 0.8173, 0.25]], "relaxed_in": "r²SCAN", "starting_structure": "a calculated one from the Open Quantum Materials Database"}, "ground_state": {"method": "r²SCAN", "program": "our DFT code", "energy_above_hull_meV_per_atom": 86, "magnetic_order": "ferromagnetic", "kind_of_order_is_decided_in_this_method": false}, "notes_on_the_results": {"notes": ["The density has maxima away from the nuclei, whose 0.80 electrons per formula unit belong to no atom.", "Some are so faint that a small change of the density could remove them. Y has +0.75 e with them and about +0.48 without, so its charge is not settled.", "The basins leave out 4% of the cell, where the density is under 0.001 electrons per bohr³ or belongs to no atom.", "The remaining notes are on the crystal's structure and ground state.", "Another structure of this formula, one from Alexandria in space group I4/mmm, lies 26 meV per atom below the crystal.", "The magnetic order is undecided, since the lowest states are too close to rank with confidence. DFT often gives a metal weak moments that the real one lacks, so this one's may not be real."]}, "run_times": {"this_property": ["Our DFT code, r²SCAN single point with Bader charges (14 atoms, 360 k-points, spin-polarised): 46 s on 16 vCPUs (AMD EPYC)."]}}